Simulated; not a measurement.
{"material": "amorphous As₃₁Si₁₁Se₃₁S₂₇", "family": "infrared chalcogenide glasses", "design": {"base": "As", "second": "Si", "second_percent": 11, "third": "Se", "third_percent": 31, "fourth": "S", "fourth_percent": 27}, "nominal_atomic_percent": {"As": 31.0, "S": 27.0, "Se": 31.0, "Si": 11.0}, "method": "One cell of this glass, which learned potentials quenched from the melt and DFT then relaxed. One cell's values scatter about the glass's. The melts were cooled under a load, which was chosen to bring six trial glasses near their measured densities. So fast a quench leaves more disorder than a real glass has, and the composition may really crystallise or unmix. VASP then calculated the cells in r²SCAN+rVV10 at one k-point, without spin. A cell counts as relaxed if no force is over 0.15 eV/Å. A learned potential proposes how the ions follow a strain or a field, and directions in which it slides are pinned. That can leave one cell's modulus a fifth too high. The moduli are Voigt's averages, an upper bound. Neighbours are counted within 0.4 Å of the sum of their covalent radii but not across four-membered rings, and their means are over the atoms. The mean bond length averages each kind of bond's median. The formation energy is from the elements' crystals and molecules, whose runs had their own cutoff and k-meshes, with no correction. The electrons' responses are plain r²SCAN's. The spectrum is of independent electrons on a finer mesh, with the empty bands raised by HSE06's shift. Tauc's line is fitted where α is 100,000 to 400,000 per cm. The index is at 1550 nm, from that spectrum alone. The index leaves out the defects' absorption, below the Tauc gap or under 0.25 eV in r²SCAN. A nearly gapless cell's index can be a fifth from the others'.", "check_against_measurements": {"summary": "Against measurements on chalcogenide films and glasses, this method's mean error, and its root-mean-square error in a change, were: density 3% low and 4% (32 cases, and 1 with no value); Young's modulus 14% low and 20% (32 cases); index 7% high and 11% (18 cases); dielectric constant κ 4% high and 24% (8 cases, and 2 with no value); Tauc gap 22% low and 29% (27 cases). Over amorphous materials of all sorts, they were 1% high and 2% for 50 bond lengths, and 1% high and 13% for 53 coordination numbers. Between like materials the Tauc gap did no better than predicting no change. There were too few cases to judge dielectric constant κ. No formation energy or thermal conductivity was compared.", "properties": {"density": {"bar": "met", "least_change_taken_as_resolved": "10%"}, "Young's modulus": {"bar": "missed, with an error in a change of 20%, against a bar of 13% and 44% for predicting no change", "least_change_taken_as_resolved": "22%"}, "refractive index": {"bar": "missed, with an error in a change of 11%, against a bar of 3.5% and 22% for predicting no change", "least_change_taken_as_resolved": "13%"}, "mean bond length": {"bar": "missed, with an error in a change of 2.7% among films, against a bar of 2% and 22% for predicting no change", "least_change_taken_as_resolved": "4%"}, "mean coordination number": {"bar": "missed, with an error in a change of 13% (15% among films), against a bar of 10% and 69% for predicting no change", "least_change_taken_as_resolved": "17%"}}, "failed": {"Tauc gap, between like materials": "an error in a change of 29%, against a bar of 9% and 24% for predicting no change"}}, "atoms_in_the_cell": {"As": 30, "S": 26, "Se": 30, "Si": 11}, "density_g_per_cm3": 3.432, "youngs_modulus_gpa": 12.171, "mean_coordination": 2.536, "mean_bond_length_angstrom": 2.317, "formation_energy_ev_per_atom": -0.224, "static_dielectric_constant": 7.158, "refractive_index": 2.404, "tauc_gap_ev": 1.957, "bulk_modulus_gpa": 11.515, "shear_modulus_gpa": 4.597, "electronic_dielectric_constant": 5.585, "hse06_gap_between_levels_at_gamma_ev": 1.89, "failures": [], "structure_from_the_learned_potential": {"cubic_cell_side_angstrom": 13.975, "positions_angstrom": {"As": [[6.237, 9.636, 9.913], [9.585, 12.449, 1.469], [2.832, 3.758, 9.655], [11.704, 3.615, 5.864], [1.244, 10.154, 7.04], [7.924, 8.806, 12.996], [10.194, 5.464, 8.754], [6.863, 1.725, 5.421], [7.053, 5.206, 4.099], [1.126, 2.955, 3.676], [10.468, 1.612, 8.618], [9.408, 5.544, 3.259], [8.049, 13.666, 7.772], [7.212, 5.163, 12.089], [13.944, 13.482, 2.959], [7.676, 2.932, 1.411], [5.439, 6.585, 9.561], [7.686, 12.916, 10.099], [11.723, 6.834, 11.769], [7.724, 11.409, 6.767], [4.851, 0.15, 3.449], [9.971, 1.085, 11.044], [3.234, 8.7, 6.756], [12.383, 0.601, 0.243], [5.216, 3.321, 10.167], [1.39, 9.889, 9.523], [3.074, 10.651, 13.741], [2.746, 12.024, 9.441], [12.429, 4.651, 7.998], [6.944, 9.979, 1.054]], "S": [[1.997, 6.835, 7.332], [0.515, 6.283, 3.198], [6.451, 4.741, 1.97], [5.47, 6.222, 7.302], [12.126, 8.586, 7.459], [9.884, 12.829, 10.632], [3.004, 11.901, 1.693], [6.247, 7.364, 3.956], [8.542, 9.623, 2.612], [13.153, 2.695, 2.55], [12.337, 12.207, 7.275], [3.574, 5.187, 4.649], [7.376, 7.717, 9.408], [1.654, 0.527, 13.613], [10.533, 5.088, 10.972], [1.531, 4.406, 0.41], [10.685, 8.587, 10.729], [4.873, 2.17, 4.437], [4.25, 8.54, 9.939], [13.289, 10.645, 10.018], [10.611, 10.668, 5.048], [12.006, 5.461, 0.898], [3.766, 6.746, 1.622], [12.601, 13.332, 12.329], [1.025, 11.029, 12.846], [3.157, 3.491, 7.407]], "Se": [[11.8, 8.498, 2.915], [3.012, 8.872, 4.328], [1.585, 0.643, 4.318], [1.026, 13.575, 10.087], [7.456, 12.253, 0.382], [0.147, 3.772, 5.709], [0.13, 11.344, 4.08], [10.863, 5.783, 5.169], [5.695, 10.67, 7.783], [7.562, 1.118, 11.131], [7.276, 13.932, 3.797], [8.787, 3.934, 13.457], [0.599, 7.915, 0.23], [3.582, 1.593, 10.29], [11.829, 0.05, 4.081], [9.215, 10.297, 8.326], [5.895, 0.563, 7.315], [5.17, 3.974, 12.489], [9.45, 3.154, 3.037], [4.407, 12.347, 12.625], [12.651, 2.682, 13.024], [8.954, 3.479, 8.341], [9.573, 7.425, 0.091], [6.21, 7.12, 13.132], [4.577, 1.22, 1.289], [13.672, 6.974, 10.255], [12.561, 2.647, 9.228], [10.886, 10.898, 0.094], [2.383, 12.27, 7.075], [9.964, 0.54, 0.282]], "Si": [[10.228, 9.159, 1.385], [13.105, 7.071, 1.769], [0.742, 13.074, 12.282], [1.706, 6.303, 1.428], [12.223, 12.075, 5.141], [11.119, 10.441, 7.106], [3.534, 5.48, 6.78], [12.461, 8.753, 9.587], [3.417, 13.513, 0.354], [4.165, 7.031, 3.738], [13.455, 3.877, 0.8]]}}, "structure_relaxed_by_dft": {"cubic_cell_side_angstrom": 14.073, "positions_angstrom": {"As": [[6.466, 9.794, 9.916], [9.679, 12.587, 1.476], [2.819, 3.854, 9.822], [11.762, 3.608, 5.869], [1.256, 10.249, 6.976], [7.974, 8.861, 13.117], [10.256, 5.52, 8.798], [6.59, 1.75, 5.581], [7.129, 5.128, 4.16], [1.108, 2.986, 3.715], [10.451, 1.667, 8.635], [9.444, 5.465, 3.19], [8.014, 13.861, 7.988], [7.229, 5.234, 12.309], [14.068, 13.609, 2.921], [7.816, 2.824, 1.377], [5.401, 6.783, 9.708], [7.637, 13.124, 10.332], [11.833, 6.906, 11.799], [7.946, 11.655, 6.847], [4.786, 0.056, 3.462], [10.041, 1.093, 11.09], [3.268, 8.801, 6.758], [12.502, 0.596, 0.167], [5.198, 3.428, 10.375], [1.426, 9.956, 9.461], [3.053, 10.702, 13.737], [2.814, 12.085, 9.394], [12.489, 4.629, 8.039], [7.046, 10.105, 1.081]], "S": [[2.046, 6.955, 7.393], [0.503, 6.318, 3.265], [6.301, 4.271, 2.215], [5.489, 6.374, 7.448], [12.29, 8.656, 7.44], [9.85, 12.911, 10.757], [2.955, 11.928, 1.604], [6.348, 7.282, 3.864], [8.663, 9.751, 2.607], [13.253, 2.684, 2.571], [12.483, 12.282, 7.223], [3.651, 5.191, 4.782], [7.442, 7.726, 9.635], [1.651, 0.48, 13.627], [10.615, 5.171, 11.023], [1.502, 4.41, 0.476], [10.808, 8.67, 10.749], [4.517, 1.94, 4.669], [4.402, 8.854, 10.052], [13.415, 10.717, 9.989], [10.749, 10.718, 5.02], [12.105, 5.518, 0.93], [3.8, 6.632, 1.702], [12.726, 13.504, 12.284], [1.034, 11.088, 12.784], [3.151, 3.602, 7.559]], "Se": [[11.901, 8.551, 2.931], [3.103, 8.872, 4.315], [1.527, 0.658, 4.371], [1.09, 13.635, 10.056], [7.529, 12.381, 0.388], [0.1, 3.822, 5.748], [0.182, 11.461, 4.041], [10.874, 5.754, 5.137], [5.96, 10.616, 7.709], [7.639, 1.255, 11.315], [7.215, 0.182, 3.825], [8.877, 4.114, 13.644], [0.661, 7.949, 0.307], [3.585, 1.683, 10.447], [11.893, 14.062, 4.002], [9.379, 10.345, 8.284], [5.78, 0.318, 7.367], [5.233, 3.97, 12.734], [9.604, 3.081, 2.971], [4.431, 12.413, 12.692], [12.665, 2.751, 13.157], [8.93, 3.585, 8.5], [9.734, 7.571, 0.059], [6.303, 7.156, 13.493], [4.521, 1.175, 1.307], [13.759, 7.031, 10.245], [12.552, 2.654, 9.326], [11.033, 11.056, 0.128], [2.464, 12.345, 7.017], [10.084, 0.545, 0.215]], "Si": [[10.369, 9.29, 1.38], [13.219, 7.114, 1.81], [0.761, 13.154, 12.262], [1.718, 6.3, 1.513], [12.346, 12.145, 5.092], [11.279, 10.511, 7.071], [3.58, 5.572, 6.9], [12.569, 8.829, 9.574], [3.401, 13.568, 0.316], [4.245, 6.994, 3.795], [13.524, 3.911, 0.839]]}}, "run_times": ["melt and quench on a learned NEP in LAMMPS, and an anneal on PET-MAD-S 1.6, 6 runs (97 to 103 atoms): 1,059 to 1,401 s each on 4 vCPUs (AMD EPYC).", "r²SCAN+rVV10 relaxation in VASP, 6 runs (97 to 103 atoms): 317 to 2,532 s each on 16 vCPUs (AMD EPYC).", "r²SCAN response to a field in VASP, 4 runs (97 to 103 atoms): 1,048 to 2,555 s each on 16 vCPUs (AMD EPYC, Intel Xeon).", "r²SCAN+rVV10 force constants in VASP, 4 runs (97 to 103 atoms): 320 to 762 s each on 16 vCPUs (AMD EPYC, Intel Xeon).", "r²SCAN+rVV10 elastic constants in VASP, 6 runs (97 to 103 atoms): 603 to 1,136 s each on 16 vCPUs (AMD EPYC, Intel Xeon).", "HSE06 levels in VASP, 4 runs (97 to 103 atoms): 208 to 248 s each on 16 vCPUs (AMD EPYC, Intel Xeon).", "r²SCAN optical spectrum in VASP, 4 runs (97 to 103 atoms): 401 to 836 s each on 16 vCPUs (AMD EPYC, Intel Xeon)."]}